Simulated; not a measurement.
{"formula": "LiO2", "space_group": "Pnnm", "property": "lattice thermal conductivity", "of": {"temperature_K": 600}, "method": {"name": "the phonons' Boltzmann equation with three-phonon, four-phonon and isotope scattering but none by spins, and wave-like tunnelling between branches, on forces from r²SCAN", "program": "The DFT code, phono3py 4.13 and FourPhonon 1.3, with our own scripts for the force constants", "known_error": "In our tests near 300 K, some in PBEsol, crystals that were too anharmonic for this method or had imaginary modes came out at 0.3 to 4 times the measured value."}, "notes": ["Those differ slightly, which adds to the error of any difference between the runs, and can by itself fail a check.", "Wavevectors q are in the reciprocal axes of the conventional cell.", "The remaining notes are on the crystal's structure and ground state.", "r²SCAN can choose the wrong magnetic order, or give one to a crystal that really has none."], "caution": "Some of these results are doubtful; see the notes after them.", "structure": {"cell": {"a": 4.052, "b": 4.835, "c": 2.741}, "sites": [["Li", "2a", 0, 0, 0], ["O", "4g", 0.1218, 0.4087, 0]], "relaxed_in": "r²SCAN", "starting_structure": "a calculated one from the Alexandria database"}, "values": {"conductivity_W_per_m_K": null}, "ground_state": {"method": "r²SCAN", "program": "dft", "energy_above_hull_meV_per_atom": 40, "magnetic_order": "antiferromagnetic"}, "notes_on_the_results": {"notes": ["The conductivity isn't settled, since in displacements as large as thermal motion's at 600 K the cubic forces are 31.5% of the harmonic ones, and we trust force constants of the lattice at rest only up to 30%. The fitted force constants give no imaginary phonon.", "The calculation gives its phonons a mean width of 16.5% of their frequencies, counting none as over 100%, which is too wide for the method, whose limit is 8%. That width may be the method's error, since the crystal has stiff bonds, with phonons up to 1246 cm⁻¹, and where such bonds swing, as in a molecular ion, this method can overstate four-phonon scattering. Without four-phonon scattering, whose calculated rates are unsure once they are so high, the mean width would be 7.7%. The solution itself came to 2.49 W/(m K), as a mean over directions. That and the figures below may be far off, and count as no values. In our tests, crystals that were too anharmonic mostly came out at 0.4 to 0.9 times their measured conductivities, but CuI at 4 times. The force constants were fitted to the forces in 74 randomly displaced supercells, without the long-range forces of Born charges, which couldn't be calculated.", "By direction, the solution came to 2.47 W/(m K) along a, 3.22 along b and 1.78 along c.", "The forces are those of the antiferromagnetic state that was calculated, at 0 K. Its spins then have less symmetry than the crystal, so the fit averages the force constants over their domains, and misses the harmonic forces by 2.9%. Heat that the spins carry is left out, and so is their scattering of phonons. That scattering would lower the lattice's part, above all where the spins are disordered. In our test at 300 K, MnF₂, MnO and MnTe, and NiO and Fe₂O₃ with a U, came out at 0.7 to 1.4 times their measured conductivities, but Cr₂O₃ at 3.4 times.", "The heat capacity is 4.21 MJ/(m³ K). In displacements as large as classical thermal motion's, the cubic forces are 31% of the harmonic ones. The strongest bonds set that figure, which says little of a loosely held atom. Over all the modes, most of which carry little heat, the phonons' widths are on average 16.5% of their frequencies, and would be 7.7% without four-phonon scattering. Four-phonon collisions make 25% of the scattering of those that carry the heat.", "Half of the heat is carried by phonons below 115 cm⁻¹, and nine tenths below 275, in a spectrum that reaches 1246 and whose widest gap runs from 476 to 1148. Half is carried by free paths of over 3.5 nm, in modes that hold 1.5% of the heat capacity. Half is carried by phonons that are faster than 3.6 km/s, and half by those that live longer than 0.79 ps. These medians follow whichever modes still carry the heat, so more scattering can raise them.", "By frequency, in steps of 50 cm⁻¹ from zero, the shares of the heat are 19, 24, 22, 15, 8, 3 and 5%, with 3% above 350. By branch, counted from the lowest at each wavevector, the first 6 carry 22, 26, 26, 10, 4 and 1%, and the other 12 together 12%.", "These are the 8 modes with the largest shares of the heat on this mesh of 2,431 wavevectors, each with its number of equivalent wavevectors, its frequency, speed and lifetime, and their joint share: branch 3 at q = (0, 1/11, 1/17), ×4, 54 cm⁻¹, 6.6 km/s, 4.7 ps, 2.1%; branch 3 at q = (1/13, 1/11, 0), ×4, 70 cm⁻¹, 7.7 km/s, 3.4 ps, 2.0%; branch 2 at q = (1/13, 0, 1/17), ×4, 36 cm⁻¹, 4.5 km/s, 9.2 ps, 2.0%; branch 2 at q = (0, 1/11, 0), ×2, 31 cm⁻¹, 4.9 km/s, 14 ps, 1.9%; branch 2 at q = (1/13, 0, 0), ×2, 32 cm⁻¹, 5.0 km/s, 13 ps, 1.9%; branch 1 at q = (0, 1/11, 0), ×2, 18 cm⁻¹, 2.9 km/s, 39 ps, 1.8%; branch 3 at q = (0, 1/11, 0), ×2, 48 cm⁻¹, 7.6 km/s, 5.2 ps, 1.7%; branch 1 at q = (0, 0, 1/17), ×2, 18 cm⁻¹, 2.5 km/s, 34 ps, 1.5%. The modes nearest Γ also stand for the longer waves that the mesh misses, so their shares, and those of the lowest frequencies, depend on the mesh. The four-phonon rates are sampled at random, so the lifetime and share of a mode that is scattered mostly that way can be far off.", "It would be the same with one isotope of each element, and 1% lower by relaxation times, which treat every collision as resisting the flow. Tunnelling between modes gives 20% of it, or 0.50 W/(m K), which is left out of the shares of the heat above. Our own correction for the longest sound waves, which phono3py's mesh samples poorly, gives 7% of the conductivity. In grains of 100 nm, whose walls scatter every phonon, it is 2.28 W/(m K), or 92% as much. Of the heat in those grains, tunnelling aside, half is carried below 125 cm⁻¹ and nine tenths below 292, and the lowest three branches carry 71%. With the bulk crystal's tunnelling, the conductivity within such a grain is 2.25 W/(m K) along a, 2.93 along b and 1.67 along c. Tunnelling isn't calculated again for the mean values with one isotope of each element and in grains, but is held at 0.50 W/(m K). No value is given without four-phonon scattering, since it came out over three times as high or unphysical, as can happen where a mode has almost no three-phonon decay on the mesh.", "By the fitted force constants, the lowest optical mode at Γ is 155 cm⁻¹, moving the atoms mostly along c, with 85% of its kinetic energy on O and 15% on Li; and the lowest mode of the waves that double the cell, at q = (0, 1/2, 0), is 102 cm⁻¹, moving the atoms mostly along c, with 80% of its kinetic energy on O and 20% on Li.", "At 600 K its phonons are strongly damped. Heat then also shifts their frequencies, which is left out, and can change the value by a third or more. The widths and the four-phonon share may be too high, and the conductivity too low, since the crystal has stiff bonds, with phonons up to 1246 cm⁻¹, and where such bonds swing, as in a molecular ion, this method can overstate four-phonon scattering.", "A separate calculation of its harmonic spectrum, by frozen waves, found no imaginary mode at its own wavevectors.", "The remaining notes are on the crystal's structure and ground state.", "In r²SCAN, a gap as narrow as this crystal's is often half the real one, or less."]}, "run_times": {"this_property": ["Drawing of randomly displaced supercells: 1 s on 4 vCPUs (AMD EPYC).", "r²SCAN single point, 76 runs (spin-polarised): from 19 s (36 atoms, 60 k-points) to 1.7 min (60 atoms, 98 k-points) on 16 vCPUs, summing to 60 min.", "r²SCAN single point, 4 runs (spin-polarised): from 66 s (36 atoms, 60 k-points) to 1.7 min (48 atoms, 48 k-points) on 16 vCPUs (AMD EPYC), summing to 6.0 min.", "PBEsol single point, 2 runs: 7 s (12 atoms, 96 k-points, spin-polarised) and 8 s (6 atoms, 1,600 k-points) on 4 vCPUs (AMD EPYC).", "PBEsol relaxation, 6 runs (12 atoms): from 9 s (384 k-points, 8 steps) to 20 s (352 k-points, spin-polarised, 12 steps) on 16 vCPUs (AMD EPYC), summing to 85 s.", "PBEsol single point with band energies (6 atoms, 840 k-points, bands at 1,119 k-points): 7 s on 16 vCPUs (AMD EPYC).", "phono3py and FourPhonon, phonon Boltzmann transport with three-phonon scattering and randomly sampled four-phonon processes, after a fit of force constants to given forces (6 atoms, 2,431 three-phonon q-points): 6.8 min on 16 vCPUs (Intel Xeon).", "Together these used 20 vCPU-hours."]}}